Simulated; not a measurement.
{"formula": "KTlAgCl3", "space_group": "P2_1/m", "property": "band gap", "method": {"name": "HSE06, without phonons or spin–orbit coupling, but for the values that name the coupling", "program": "dft", "known_error": "In our tests on 80 compounds of Cu or Ag, HSE06 missed the measured gap by 0.35 eV on average, and was usually too narrow."}, "notes": ["HSE06's band edges were sought on its k-mesh, at points where the ground state's bands lie at or near their edges, and where its own levels pointed to a narrower gap. So a place that symmetry doesn't fix is usually taken from those bands, and is only rough.", "The change that spin–orbit coupling makes to the gap is from HSE06 made self-consistent with it.", "In our tests on five halides of Tl or Pb, HSE06's gap with the coupling was 0.4 to 1.0 eV narrower than the measured one.", "Coordinates of k are in the reciprocal axes of the conventional cell."], "values": {"band_gap_eV": 3.5, "gap_type": "indirect, but nearly direct", "valence_top_at": "near k = (0.47, 0.22, 0.01)", "conduction_bottom_at": "zone-boundary point k = (0.5, 0, −0.5)", "least_direct_gap_eV": 3.52, "least_direct_gap_at": "zone-boundary point k = (0.5, 0, −0.5)", "band_gap_with_spin_orbit_eV": 3.44, "least_direct_gap_with_spin_orbit_eV": 3.46}, "structure": {"cell": {"a": 8.988, "b": 4.278, "c": 9.317, "beta": 95.26}, "sites": [["K", "2e", 0.1361, 0.25, 0.1739], ["Tl", "2e", 0.6603, 0.25, 0.2047], ["Ag", "2e", 0.5713, 0.25, 0.5958], ["Cl", "2e", 0.1087, 0.25, 0.8443], ["Cl", "2e", 0.2892, 0.25, 0.491], ["Cl", "2e", 0.6202, 0.25, 0.8689]], "relaxed_in": "r²SCAN+rVV10", "starting_structure": "a calculated one from the Alexandria database"}, "ground_state": {"method": "r²SCAN+rVV10", "program": "dft", "energy_above_hull_meV_per_atom": 49, "band_gap_eV": 2.81, "band_gap_with_spin_orbit_eV": 2.74, "magnetic_order": "none"}, "run_times": {"this_property": ["HSE06 single point with band energies, 2 runs (12 atoms): 17 s (12 k-points, bands at 3 k-points) and 48 s (36 k-points, bands at 6 k-points) on 16 vCPUs (Intel Xeon).", "HSE06+SOC single point with band energies (12 atoms, 12 k-points, bands at 3 k-points): 2.3 min on 16 vCPUs (Intel Xeon).", "Together these used 54 vCPU-minutes."]}}